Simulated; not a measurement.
{"formula": "PtAuBi4", "space_group": "P2_1/c", "property": "Mössbauer parameters", "of": {"nucleus": "197Au"}, "method": {"name": "r²SCAN+rVV10", "program": "dft", "known_error": "Those of linear gold(I) were 11 to 38% too small, and those of square-planar gold(III) up to 1.9 mm/s off, most of all where the measured one is near zero."}, "notes": ["Spin–orbit coupling is left out, which can move the gradients at and beside Pt, Au and Bi. In our tests it moved some heavy elements' by next to nothing, and Bi's in Bi₂Se₃ by over half.", "The line was fitted to shifts from −1.47 to +2.45 mm/s, so one outside that range may be further off."], "caution": "Some of these results are doubtful; see the notes after them.", "values": {"sites": {"Au": {"isomer_shift_mm_per_s": null, "quadrupole_splitting_mm_per_s": -0.16}}}, "structure": {"cell": {"a": 6.836, "b": 6.841, "c": 6.84, "beta": 90.16}, "sites": [["Pt", "2a", 0, 0, 0], ["Au", "2d", 0.5, 0, 0.5], ["Bi", "4e", 0.1206, 0.1322, 0.6334], ["Bi", "4e", 0.3649, 0.6257, 0.6233]], "relaxed_in": "r²SCAN+rVV10", "starting_structure": "a calculated one from the Alexandria database"}, "ground_state": {"method": "r²SCAN+rVV10", "program": "dft", "energy_above_hull_meV_per_atom": 8, "magnetic_order": "none"}, "notes_on_the_results": {"notes": ["The parameters are for atoms at rest. Velocities are for the γ ray of 77.3 keV. The splitting has the sign of eQVzz, for the ground level's tabulated quadrupole moment Q of +547 mb (Stone, IAEA, INDC(NDS)-0833, 2021).", "At Au the isomer shift comes out as +2.96 mm/s.", "At Au, a coarser mesh of k-points changes the quadrupole splitting by 0.06 mm/s.", "So its gradient, in 10²¹ V/m², isn't given as a value: Vzz = −1.36 at 26° to its shortest bond (to Bi) and η = 0.85.", "By Löwdin's projections in the DFT code, Au's d orbitals hold 9.59 electrons, and dxy + dx²−y² − (dxz + dyz)/2 − dz² is +0.02, with z along the axis of Vzz. These counts move charge from anions to cations, so they compare only between sites with like neighbours, and to about 0.03 electron. A positive imbalance makes Vzz more positive, but uneven p orbitals, which aren't counted, often outweigh it.", "The isomer shift is against a source in Pt, from the density at the nucleus by a straight line that is fitted to the measured shifts of 12 sites. It misses those by nearly a fifth of their range, so the shift isn't given as a value."]}, "run_times": {"this_property": ["r²SCAN+rVV10 single point with electric field gradients (12 atoms, 588 k-points): 49 s on 16 vCPUs (Intel Xeon).", "r²SCAN+rVV10 single point with electric field gradients on a coarser k-mesh as a check (12 atoms, 250 k-points): 44 s on 4 vCPUs (Intel Xeon).", "r²SCAN+rVV10 single point (12 atoms, 250 k-points): 20 s on 16 vCPUs (AMD EPYC).", "Together these used 21 vCPU-minutes."]}}